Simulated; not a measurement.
{"material": "VSi₂ on 4H-SiC(000-1)", "family": "contacts to silicon carbide", "design": {"semiconductor": "4H-SiC", "face": "(000-1)", "contact": "VSi2"}, "name": "VSi₂ on 4H-SiC(000-1)", "semiconductor": "4H-SiC", "semiconductor_face": "(000-1)", "contact": "VSi2", "contact_structure": "CrSi₂ type", "contact_space_group": "P6_222", "spin": "none, so any magnetic order is left out", "terminating_element": null, "segregated_element": null, "method": "Periodic cells of alternating semiconductor and contact, each with two interfaces and its own orientation of the contact, which takes the strain. The learned potential PET-MAD chose each cell's endings and arrangement. Our DFT code then relaxed all but the semiconductor's middle in r²SCAN (PAW, 480 eV). A barrier joins r²SCAN's Fermi level to the bulk's HSE06 band edges through the electrostatic potential in that middle, with spin–orbit coupling in the valence edge. It is the named face's, and the interface energy is the mean of that face's and the opposite one's. The interface energy is against the bulk semiconductor and the strained contact, whose strain energy is the learned potential's, at the chemical potentials given, which are in the middle of any range that is left free, and against the pure element for any added atoms. That with no reservoir has each cell at the potentials that favour it least, of those that the two crystals allow. A relaxation has settled once its forces are under 0.12 eV/Å and the next step promises under 0.03 eV, or once they are under 0.35 eV/Å and two steps have gained under 0.03 eV.", "check_against_measurements": {"summary": "This method failed its comparison with measurements on such contacts. Against 8 published barriers of cleanly laid or reacted contacts on bare 6H-SiC, it was 0.39 eV off (root mean square), and 0.18 eV too high on average. Seven more, on oxygen-covered 3C-SiC, were 0.71 eV too low. Over all 15, the difference between two contacts was 0.51 eV off, which is worse than the 0.41 eV of predicting none, and had the right sign in only 12 of 23 pairs that differ by 0.2 eV or more. Most compounds, and interface energies, are unchecked. The calculated gaps are 0.11 to 0.14 eV under the measured ones in Hara's thesis (Kyoto University). So these values are this method's, and aren't known to be a real contact's.", "properties": {}}, "notes": ["on this polar face the barrier is rough, as the potential's slope in the semiconductor's middle is followed in a straight line to the face", "every interface is clean and at 0 K; the search lets the outer 3 to 4 Å of each crystal mix, which for a reactive metal can take up most or all of the contact, as that may be only 11 Å thick", "the search is short and can miss the lowest arrangement, and the barriers have no image lowering or band bending", "the k-mesh is shifted to leave out the zone's centre, so states at a band's very edge aren't sampled; a negative barrier means that the Fermi level lies in the band, and its size is rough", "VASP supplied the band edges' small steps from the k-mesh to the true extrema, and the spin–orbit shift", "the search could add or remove outer atoms, so the element that meets the contact needn't be the one that usually ends this face"], "electron_barrier_eV": 1.57, "hole_barrier_eV": 1.57, "hse06_band_gap_eV": 3.14, "interface_energy_J_per_m2": 2.5, "interface_energy_with_no_reservoir_J_per_m2": 2.57, "values_are": "means over the cells", "cells_without_a_result": 0, "barrier_standard_error_eV": 0.23, "barrier_standard_error_is": "from these cells' scatter", "chemical_potentials_against_the_elements_eV": {"Si": -0.35, "C": -0.36, "V": -0.7}, "cells": [{"contact_face": "(0001)", "contact_strains_percent": [1.8, 1.8], "area_angstrom2": 73.7, "formula": "C82Si143V31", "electron_barrier_eV": 2.02, "hole_barrier_eV": 1.11, "interface_energy_J_per_m2": 2.54, "rough_electron_barrier_at_the_opposite_face_eV": 1.48, "k_mesh": [4, 4, 1], "largest_force_eV_per_angstrom": 0.048, "relaxation_settled": true, "thickest_mixed_layer_angstrom": 0.0, "contact_atoms": 93, "contact_atoms_over_3.6_angstrom_from_the_semiconductors": 70, "structure_from_the_learned_potential": {"lattice_angstrom": [[9.227, 0.0, 0.0], [4.614, 7.991, 0.0], [-4.011, -1.971, 39.706]], "species": ["Si", "Si", "V", "V", "Si", "Si", "Si", "V", "Si", "Si", "Si", "V", "Si", "Si", "V", "V", "V", "Si", "Si", "Si", "Si", "Si", "Si", "V", "C", "Si", "Si", "Si", "Si", "Si", "Si", "Si", "Si", "Si", "C", "C", "C", "C", "C", "C", "C", "C", "C", "Si", "Si", "Si", "Si", "Si", "Si", "Si", "Si", "Si", "C", "C", "C", "C", "C", "C", "C", "C", "C", "Si", "Si", "Si", "Si", "Si", "Si", "Si", "Si", "Si", "C", "C", "C", "C", "C", "C", "C", "C", "C", "Si", "Si", "Si", "Si", "Si", "Si", "Si", "Si", "Si", "C", "C", "C", "C", "C", "C", "C", "C", "C", "Si", "Si", "Si", "Si", "Si", "Si", "Si", "Si", "Si", "C", "C", "C", "C", "C", "C", "C", "C", "C", "Si", "Si", "Si", "Si", "Si", "Si", "Si", "Si", "Si", "C", "C", "C", "C", "C", "C", "C", "C", "C", "Si", "Si", "Si", "Si", "Si", "Si", "Si", "Si", "Si", "C", "C", "C", "C", "C", "C", "C", "C", "C", "Si", "Si", "Si", "Si", "Si", "Si", "Si", "Si", "Si", "C", "C", "C", "C", "C", "C", "C", "C", "C", "Si", "Si", "Si", "Si", "Si", "Si", "Si", "Si", "Si", "C", "C", "C", "C", "C", "C", "C", "C", "C", "Si", "Si", "Si", "Si", "Si", "Si", "V", "V", "V", "V", "Si", "V", "Si", "Si", "V", "Si", "V", "Si", "Si", "Si", "Si", "Si", "Si", "Si", "Si", "V", "V", "V", "V", "Si", "Si", "Si", "Si", "Si", "Si", "Si", "Si", "Si", "Si", "Si", "Si", "V", "V", "V", "V", "Si", "Si", "Si", "Si", "V", "V", "V", "V", "Si", "Si", "Si", "Si", "Si", "Si", "Si", "Si", "V", "V", "V", "V", "Si", "Si", "Si", "Si"], "cartesian_positions_angstrom": [[2.764, 3.173, -15.016], [9.684, 1.869, -15.006], [2.799, 0.506, -14.99], [9.665, 4.54, -14.982], [7.351, 3.183, -14.965], [7.429, 5.859, -14.948], [5.116, 1.849, -14.944], [5.057, 4.52, -14.958], [5.038, 7.142, -14.932], [12.017, 5.898, -14.884], [9.657, 7.157, -14.888], [7.383, 0.514, -14.885], [10.939, 4.07, -13.019], [1.537, 0.982, -13.015], [3.928, 2.559, -12.974], [8.518, 2.506, -12.948], [6.235, 6.442, -12.916], [6.26, 3.84, -12.858], [8.532, 5.164, -12.787], [8.476, 7.873, -12.773], [6.18, 1.209, -12.756], [3.966, 5.181, -12.734], [13.19, 7.823, -12.706], [10.837, 6.512, -12.708], [1.578, 2.538, -12.078], [4.584, 2.667, -10.485], [6.14, 5.358, -10.469], [7.732, 2.652, -10.464], [9.21, 5.3, -10.41], [6.157, 0.08, -10.417], [7.695, 7.966, -10.409], [3.118, 5.315, -10.386], [13.8, 7.983, -10.356], [1.548, 2.645, -10.286], [10.772, 6.236, -9.905], [6.156, 3.556, -9.852], [7.692, 6.201, -9.768], [4.599, 0.9, -9.766], [1.532, 0.851, -9.754], [4.614, 6.215, -9.73], [9.242, 3.555, -9.725], [3.077, 3.563, -9.724], [7.688, 0.906, -9.718], [6.152, 3.555, -7.927], [10.768, 6.228, -7.911], [4.607, 0.897, -7.882], [7.69, 6.208, -7.878], [9.222, 3.56, -7.855], [3.086, 3.563, -7.855], [4.615, 6.213, -7.853], [1.537, 0.87, -7.855], [7.688, 0.9, -7.853], [9.232, 7.104, -7.272], [10.766, 4.46, -7.26], [12.296, 7.105, -7.256], [6.143, 1.789, -7.259], [7.68, 4.437, -7.253], [4.626, 4.438, -7.247], [3.07, 1.778, -7.247], [9.233, 1.778, -7.239], [6.156, 7.095, -7.236], [6.149, 1.784, -5.361], [7.685, 4.438, -5.357], [9.231, 7.104, -5.363], [9.23, 1.777, -5.348], [10.766, 4.45, -5.357], [12.299, 7.103, -5.355], [3.075, 1.776, -5.352], [4.62, 4.438, -5.354], [6.155, 7.102, -5.346], [7.687, 0.89, -4.725], [9.229, 3.556, -4.725], [10.764, 6.219, -4.72], [1.539, 0.887, -4.717], [3.075, 3.555, -4.725], [4.612, 6.216, -4.722], [4.615, 0.888, -4.726], [6.153, 3.553, -4.717], [7.694, 6.215, -4.724], [7.69, 0.888, -2.832], [9.227, 3.552, -2.832], [10.765, 6.215, -2.832], [1.538, 0.888, -2.832], [3.076, 3.552, -2.832], [4.614, 6.215, -2.832], [4.614, 0.888, -2.832], [6.152, 3.552, -2.832], [7.69, 6.215, -2.832], [0.0, 0.0, -2.209], [1.538, 2.664, -2.209], [3.076, 5.327, -2.209], [3.076, 0.0, -2.209], [4.614, 2.664, -2.209], [6.152, 5.327, -2.209], [6.152, 0.0, -2.209], [7.69, 2.664, -2.209], [9.227, 5.327, -2.209], [0.0, 0.0, -0.315], [1.538, 2.664, -0.315], [3.076, 5.327, -0.315], [3.076, 0.0, -0.315], [4.614, 2.664, -0.315], [6.152, 5.327, -0.315], [6.152, 0.0, -0.315], [7.69, 2.664, -0.315], [9.227, 5.327, -0.315], [7.69, 0.888, 0.315], [9.227, 3.552, 0.315], [10.765, 6.215, 0.315], [1.538, 0.888, 0.315], [3.076, 3.552, 0.315], [4.614, 6.215, 0.315], [4.614, 0.888, 0.315], [6.152, 3.552, 0.315], [7.69, 6.215, 0.315], [7.69, 0.888, 2.203], [9.227, 3.552, 2.203], [10.765, 6.215, 2.203], [1.538, 0.888, 2.203], [3.076, 3.552, 2.203], [4.614, 6.215, 2.203], [4.614, 0.888, 2.203], [6.152, 3.552, 2.203], [7.69, 6.215, 2.203], [6.152, 1.776, 2.826], [7.69, 4.44, 2.826], [9.227, 7.103, 2.826], [9.227, 1.776, 2.826], [10.765, 4.44, 2.826], [12.303, 7.103, 2.826], [3.076, 1.776, 2.826], [4.614, 4.44, 2.826], [6.152, 7.103, 2.826], [6.153, 1.774, 4.72], [7.688, 4.439, 4.718], [9.229, 7.101, 4.724], [9.227, 1.776, 4.721], [10.764, 4.44, 4.723], [12.306, 7.101, 4.724], [3.075, 1.776, 4.728], [4.61, 4.44, 4.725], [6.151, 7.104, 4.727], [7.691, 0.884, 5.351], [9.226, 3.552, 5.349], [10.771, 6.214, 5.36], [1.533, 0.892, 5.356], [3.068, 3.556, 5.361], [4.612, 6.213, 5.364], [4.618, 0.884, 5.35], [6.151, 3.551, 5.342], [7.69, 6.211, 5.349], [6.146, 3.552, 7.227], [9.226, 3.552, 7.239], [7.697, 0.876, 7.24], [4.615, 0.879, 7.24], [7.687, 6.21, 7.241], [10.781, 6.21, 7.256], [1.53, 0.893, 7.253], [3.059, 3.56, 7.26], [4.617, 6.208, 7.265], [4.603, 2.666, 7.824], [3.068, -0.004, 7.827], [7.684, 2.656, 7.837], [9.239, 5.328, 7.858], [6.153, 5.316, 7.871], [10.78, 7.981, 7.88], [4.614, 7.981, 7.884], [10.746, 2.671, 7.894], [3.085, 5.33, 7.931], [4.604, 2.675, 9.701], [7.666, 7.976, 9.724], [7.652, 2.662, 9.719], [9.224, 5.344, 9.754], [10.797, 7.981, 9.783], [6.178, 5.292, 9.79], [4.649, 7.984, 9.798], [10.724, 2.66, 9.823], [3.104, 5.329, 9.869], [4.624, 0.881, 10.23], [7.705, 6.216, 10.345], [6.125, 3.512, 10.367], [1.55, 0.89, 10.389], [3.061, 3.541, 10.391], [9.16, 3.582, 10.394], [7.719, 0.891, 10.4], [10.774, 6.208, 10.46], [4.659, 6.209, 10.472], [4.306, 0.969, 12.043], [8.388, 3.786, 12.165], [3.101, 3.134, 12.25], [7.968, 1.324, 12.246], [5.335, 6.453, 12.262], [10.452, 6.091, 12.351], [7.861, 6.48, 12.382], [5.93, 2.949, 12.389], [1.9, 0.652, 12.421], [6.81, 4.576, 14.183], [11.487, 7.219, 14.224], [9.161, 0.5, 14.281], [9.226, 3.151, 14.256], [4.399, 5.878, 14.316], [11.439, 4.573, 14.364], [4.486, 3.352, 14.308], [4.571, 0.486, 14.346], [6.821, 1.799, 14.333], [2.19, 1.985, 14.37], [9.136, 5.796, 14.371], [6.805, 7.234, 14.407], [10.232, 3.91, 16.4], [12.566, 7.882, 16.397], [5.674, 3.903, 16.388], [7.988, 7.885, 16.417], [7.982, 2.553, 16.387], [10.287, 6.547, 16.407], [3.388, 2.557, 16.405], [5.654, 6.538, 16.415], [1.068, 1.187, 16.409], [3.386, 5.19, 16.436], [5.702, 1.207, 16.417], [7.955, 5.183, 16.409], [7.958, 1.198, 18.482], [10.265, 5.198, 18.492], [3.339, 1.206, 18.492], [5.642, 5.189, 18.495], [3.39, 3.888, 18.502], [5.705, 7.888, 18.496], [8.014, 3.888, 18.492], [10.314, 7.888, 18.494], [10.29, 2.548, 18.485], [12.595, 6.545, 18.498], [5.678, 2.549, 18.495], [7.98, 6.544, 18.499], [9.139, 3.242, 20.58], [11.436, 7.235, 20.573], [4.529, 3.241, 20.583], [6.827, 7.237, 20.585], [11.44, 4.543, 20.578], [9.137, 0.549, 20.572], [6.831, 4.546, 20.576], [4.519, 0.548, 20.575], [2.212, 1.848, 20.58], [4.525, 5.849, 20.584], [6.838, 1.854, 20.571], [9.129, 5.84, 20.584], [10.263, 3.894, 22.666], [12.574, 7.877, 22.637], [5.657, 3.921, 22.668], [7.956, 7.872, 22.673], [7.977, 2.563, 22.666], [10.286, 6.534, 22.662], [3.367, 2.541, 22.659], [5.682, 6.54, 22.676], [1.086, 1.194, 22.668], [3.387, 5.179, 22.66], [5.699, 1.212, 22.639], [8.007, 5.198, 22.691]]}, "structure_relaxed_in_r2scan": {"lattice_angstrom": [[9.227, 0.0, 0.0], [4.614, 7.991, 0.0], [-4.05, -1.945, 39.748]], "species": ["Si", "Si", "V", "V", "Si", "Si", "Si", "V", "Si", "Si", "Si", "V", "Si", "Si", "V", "V", "V", "Si", "Si", "Si", "Si", "Si", "Si", "V", "C", "Si", "Si", "Si", "Si", "Si", "Si", "Si", "Si", "Si", "C", "C", "C", "C", "C", "C", "C", "C", "C", "Si", "Si", "Si", "Si", "Si", "Si", "Si", "Si", "Si", "C", "C", "C", "C", "C", "C", "C", "C", "C", "Si", "Si", "Si", "Si", "Si", "Si", "Si", "Si", "Si", "C", "C", "C", "C", "C", "C", "C", "C", "C", "Si", "Si", "Si", "Si", "Si", "Si", "Si", "Si", "Si", "C", "C", "C", "C", "C", "C", "C", "C", "C", "Si", "Si", "Si", "Si", "Si", "Si", "Si", "Si", "Si", "C", "C", "C", "C", "C", "C", "C", "C", "C", "Si", "Si", "Si", "Si", "Si", "Si", "Si", "Si", "Si", "C", "C", "C", "C", "C", "C", "C", "C", "C", "Si", "Si", "Si", "Si", "Si", "Si", "Si", "Si", "Si", "C", "C", "C", "C", "C", "C", "C", "C", "C", "Si", "Si", "Si", "Si", "Si", "Si", "Si", "Si", "Si", "C", "C", "C", "C", "C", "C", "C", "C", "C", "Si", "Si", "Si", "Si", "Si", "Si", "Si", "Si", "Si", "C", "C", "C", "C", "C", "C", "C", "C", "C", "Si", "Si", "Si", "Si", "Si", "Si", "V", "V", "V", "V", "Si", "V", "Si", "Si", "V", "Si", "V", "Si", "Si", "Si", "Si", "Si", "Si", "Si", "Si", "V", "V", "V", "V", "Si", "Si", "Si", "Si", "Si", "Si", "Si", "Si", "Si", "Si", "Si", "Si", "V", "V", "V", "V", "Si", "Si", "Si", "Si", "V", "V", "V", "V", "Si", "Si", "Si", "Si", "Si", "Si", "Si", "Si", "V", "V", "V", "V", "Si", "Si", "Si", "Si"], "cartesian_positions_angstrom": [[2.805, 3.154, -15.026], [9.746, 1.831, -15.013], [2.858, 0.501, -15.002], [9.69, 4.497, -14.986], [7.393, 3.149, -14.989], [7.486, 5.842, -14.973], [5.168, 1.83, -14.945], [5.123, 4.5, -14.975], [5.074, 7.122, -14.946], [12.081, 5.866, -14.875], [9.708, 7.128, -14.891], [7.437, 0.503, -14.85], [10.974, 4.047, -13.015], [1.586, 0.928, -13.004], [3.924, 2.52, -12.973], [8.594, 2.503, -12.965], [6.28, 6.42, -12.972], [6.334, 3.822, -12.905], [8.55, 5.137, -12.78], [8.498, 7.832, -12.771], [6.202, 1.214, -12.733], [4.058, 5.121, -12.713], [13.219, 7.732, -12.673], [10.894, 6.477, -12.666], [1.58, 2.508, -12.094], [4.566, 2.668, -10.496], [6.114, 5.357, -10.483], [7.74, 2.657, -10.474], [9.206, 5.294, -10.41], [6.159, 0.092, -10.394], [7.693, 7.975, -10.401], [3.087, 5.322, -10.38], [13.76, 8.001, -10.342], [1.54, 2.645, -10.293], [10.753, 6.248, -9.878], [6.148, 3.556, -9.859], [7.684, 6.203, -9.786], [4.596, 0.9, -9.758], [1.518, 0.851, -9.76], [4.593, 6.226, -9.742], [9.245, 3.557, -9.72], [3.06, 3.567, -9.73], [7.669, 0.924, -9.689], [6.146, 3.556, -7.93], [10.758, 6.231, -7.891], [4.606, 0.898, -7.877], [7.683, 6.207, -7.882], [9.222, 3.56, -7.853], [3.077, 3.565, -7.86], [4.603, 6.217, -7.859], [1.529, 0.872, -7.861], [7.675, 0.908, -7.838], [9.222, 7.106, -7.265], [10.763, 4.461, -7.251], [12.29, 7.109, -7.249], [6.135, 1.794, -7.249], [7.677, 4.438, -7.257], [4.619, 4.442, -7.254], [3.065, 1.778, -7.252], [9.228, 1.779, -7.236], [6.149, 7.094, -7.244], [6.144, 1.787, -5.355], [7.682, 4.439, -5.358], [9.225, 7.104, -5.357], [9.228, 1.778, -5.346], [10.763, 4.45, -5.352], [12.296, 7.104, -5.35], [3.07, 1.777, -5.354], [4.617, 4.44, -5.356], [6.15, 7.101, -5.349], [7.684, 0.891, -4.726], [9.225, 3.556, -4.725], [10.761, 6.22, -4.72], [1.536, 0.887, -4.721], [3.074, 3.555, -4.727], [4.609, 6.216, -4.724], [4.61, 0.889, -4.726], [6.149, 3.555, -4.718], [7.688, 6.215, -4.726], [7.69, 0.888, -2.832], [9.227, 3.552, -2.832], [10.765, 6.215, -2.832], [1.538, 0.888, -2.832], [3.076, 3.552, -2.832], [4.614, 6.215, -2.832], [4.614, 0.888, -2.832], [6.152, 3.552, -2.832], [7.69, 6.215, -2.832], [0.0, 0.0, -2.209], [1.538, 2.664, -2.209], [3.076, 5.327, -2.209], [3.076, 0.0, -2.209], [4.614, 2.664, -2.209], [6.152, 5.327, -2.209], [6.152, 0.0, -2.209], [7.69, 2.664, -2.209], [9.227, 5.327, -2.209], [0.0, 0.0, -0.315], [1.538, 2.664, -0.315], [3.076, 5.327, -0.315], [3.076, 0.0, -0.315], [4.614, 2.664, -0.315], [6.152, 5.327, -0.315], [6.152, 0.0, -0.315], [7.69, 2.664, -0.315], [9.227, 5.327, -0.315], [7.69, 0.888, 0.315], [9.227, 3.552, 0.315], [10.765, 6.215, 0.315], [1.538, 0.888, 0.315], [3.076, 3.552, 0.315], [4.614, 6.215, 0.315], [4.614, 0.888, 0.315], [6.152, 3.552, 0.315], [7.69, 6.215, 0.315], [7.69, 0.888, 2.203], [9.227, 3.552, 2.203], [10.765, 6.215, 2.203], [1.538, 0.888, 2.203], [3.076, 3.552, 2.203], [4.614, 6.215, 2.203], [4.614, 0.888, 2.203], [6.152, 3.552, 2.203], [7.69, 6.215, 2.203], [6.152, 1.776, 2.826], [7.69, 4.44, 2.826], [9.227, 7.103, 2.826], [9.227, 1.776, 2.826], [10.765, 4.44, 2.826], [12.303, 7.103, 2.826], [3.076, 1.776, 2.826], [4.614, 4.44, 2.826], [6.152, 7.103, 2.826], [6.151, 1.773, 4.722], [7.688, 4.438, 4.717], [9.228, 7.099, 4.724], [9.224, 1.775, 4.721], [10.762, 4.44, 4.721], [12.304, 7.1, 4.723], [3.074, 1.776, 4.729], [4.609, 4.439, 4.724], [6.149, 7.103, 4.726], [7.689, 0.882, 5.352], [9.224, 3.551, 5.346], [10.77, 6.213, 5.357], [1.53, 0.89, 5.354], [3.066, 3.556, 5.357], [4.61, 6.213, 5.361], [4.617, 0.882, 5.35], [6.15, 3.552, 5.34], [7.687, 6.21, 5.345], [6.141, 3.552, 7.224], [9.224, 3.551, 7.234], [7.692, 0.874, 7.244], [4.611, 0.877, 7.241], [7.683, 6.213, 7.234], [10.778, 6.212, 7.251], [1.527, 0.89, 7.248], [3.059, 3.558, 7.254], [4.613, 6.21, 7.258], [4.599, 2.664, 7.82], [3.062, -0.004, 7.829], [7.681, 2.655, 7.834], [9.235, 5.329, 7.847], [6.147, 5.319, 7.866], [10.776, 7.979, 7.888], [4.611, 7.982, 7.888], [10.745, 2.669, 7.883], [3.082, 5.332, 7.915], [4.61, 2.676, 9.696], [7.658, 7.977, 9.723], [7.646, 2.667, 9.714], [9.214, 5.347, 9.735], [10.786, 7.979, 9.8], [6.169, 5.301, 9.777], [4.646, 7.985, 9.802], [10.725, 2.662, 9.802], [3.101, 5.331, 9.845], [4.614, 0.876, 10.231], [7.7, 6.216, 10.34], [6.123, 3.523, 10.357], [1.544, 0.897, 10.397], [3.057, 3.547, 10.365], [9.162, 3.582, 10.377], [7.711, 0.896, 10.413], [10.768, 6.198, 10.458], [4.651, 6.208, 10.476], [4.301, 1.088, 12.038], [8.401, 3.858, 12.136], [3.13, 3.195, 12.214], [7.997, 1.355, 12.24], [5.339, 6.435, 12.263], [10.464, 5.89, 12.32], [7.844, 6.513, 12.39], [5.971, 2.919, 12.394], [1.932, 0.645, 12.437], [6.842, 4.586, 14.152], [11.444, 7.198, 14.209], [9.178, 0.505, 14.255], [9.203, 3.179, 14.266], [4.415, 5.872, 14.325], [11.441, 4.554, 14.303], [4.523, 3.337, 14.286], [4.559, 0.511, 14.369], [6.823, 1.771, 14.318], [2.214, 1.991, 14.368], [9.17, 5.841, 14.367], [6.804, 7.223, 14.412], [10.25, 3.918, 16.399], [12.577, 7.885, 16.375], [5.677, 3.902, 16.39], [7.988, 7.88, 16.431], [7.995, 2.548, 16.394], [10.285, 6.564, 16.421], [3.406, 2.554, 16.423], [5.65, 6.536, 16.423], [1.064, 1.195, 16.418], [3.392, 5.176, 16.435], [5.726, 1.209, 16.423], [7.972, 5.185, 16.404], [7.959, 1.194, 18.486], [10.26, 5.195, 18.507], [3.344, 1.2, 18.51], [5.649, 5.185, 18.506], [3.408, 3.896, 18.515], [5.715, 7.891, 18.505], [8.019, 3.895, 18.501], [10.329, 7.893, 18.511], [10.3, 2.553, 18.496], [12.604, 6.545, 18.505], [5.682, 2.553, 18.506], [7.984, 6.54, 18.512], [9.142, 3.249, 20.596], [11.445, 7.242, 20.59], [4.538, 3.251, 20.605], [6.835, 7.248, 20.604], [11.449, 4.545, 20.598], [9.144, 0.553, 20.588], [6.84, 4.545, 20.607], [4.527, 0.547, 20.602], [2.218, 1.843, 20.597], [4.534, 5.844, 20.6], [6.842, 1.846, 20.59], [9.132, 5.836, 20.609], [10.264, 3.9, 22.693], [12.58, 7.891, 22.668], [5.662, 3.92, 22.709], [7.965, 7.866, 22.711], [7.979, 2.576, 22.695], [10.304, 6.532, 22.691], [3.375, 2.542, 22.69], [5.682, 6.536, 22.712], [1.099, 1.186, 22.696], [3.397, 5.186, 22.684], [5.717, 1.209, 22.676], [8.01, 5.201, 22.734]]}}, {"contact_face": "(0001)", "contact_strains_percent": [3.7, 3.7], "area_angstrom2": 57.4, "formula": "C63Si111V23", "electron_barrier_eV": 1.39, "hole_barrier_eV": 1.74, "interface_energy_J_per_m2": 2.48, "rough_electron_barrier_at_the_opposite_face_eV": 1.42, "k_mesh": [4, 4, 1], "largest_force_eV_per_angstrom": 0.102, "relaxation_settled": true, "thickest_mixed_layer_angstrom": 0.0, "contact_atoms": 71, "contact_atoms_over_3.6_angstrom_from_the_semiconductors": 54, "structure_from_the_learned_potential": {"lattice_angstrom": [[6.152, 5.327, 0.0], [-7.689, 2.664, 0.0], [-2.326, -0.495, 39.502]], "species": ["Si", "Si", "V", "Si", "V", "Si", "Si", "Si", "V", "V", "V", "Si", "Si", "Si", "Si", "Si", "Si", "V", "Si", "Si", "Si", "Si", "Si", "Si", "Si", "C", "C", "C", "C", "C", "C", "C", "Si", "Si", "Si", "Si", "Si", "Si", "Si", "C", "C", "C", "C", "C", "C", "C", "Si", "Si", "Si", "Si", "Si", "Si", "Si", "C", "C", "C", "C", "C", "C", "C", "Si", "Si", "Si", "Si", "Si", "Si", "Si", "C", "C", "C", "C", "C", "C", "C", "Si", "Si", "Si", "Si", "Si", "Si", "Si", "C", "C", "C", "C", "C", "C", "C", "Si", "Si", "Si", "Si", "Si", "Si", "Si", "C", "C", "C", "C", "C", "C", "C", "Si", "Si", "Si", "Si", "Si", "Si", "Si", "C", "C", "C", "C", "C", "C", "C", "Si", "Si", "Si", "Si", "Si", "Si", "Si", "C", "C", "C", "C", "C", "C", "C", "Si", "Si", "Si", "Si", "Si", "Si", "Si", "C", "C", "C", "C", "C", "C", "C", "V", "Si", "Si", "Si", "Si", "Si", "Si", "V", "V", "Si", "Si", "Si", "Si", "V", "V", "Si", "Si", "Si", "Si", "Si", "V", "V", "V", "Si", "Si", "Si", "Si", "Si", "Si", "Si", "Si", "Si", "V", "V", "V", "Si", "Si", "Si", "V", "V", "V", "Si", "Si", "Si", "Si", "Si", "Si", "V", "V", "V", "Si", "Si", "Si"], "cartesian_positions_angstrom": [[-3.33, 1.376, -14.864], [3.389, 3.948, -14.855], [0.803, 4.869, -14.814], [-1.211, 3.11, -14.776], [-0.741, 0.469, -14.81], [-1.776, 5.792, -14.776], [-5.853, 2.236, -14.747], [1.273, 2.204, -14.745], [-3.82, 3.994, -14.767], [3.093, 5.331, -12.948], [-1.482, 4.451, -12.762], [-3.666, 2.555, -12.727], [-2.067, 7.21, -12.714], [1.188, 3.561, -12.702], [0.531, 6.127, -12.71], [-3.974, 5.383, -12.702], [-1.109, 1.828, -12.7], [-6.14, 3.554, -12.591], [3.077, 5.332, -10.471], [6.101, 5.31, -10.413], [1.541, 2.721, -10.411], [-4.567, 2.65, -10.406], [-0.02, 5.332, -10.396], [-3.07, 5.287, -10.384], [-1.51, 2.686, -10.373], [-6.153, 3.558, -9.911], [3.087, 3.556, -9.764], [1.536, 6.216, -9.764], [-1.545, 0.899, -9.754], [-1.552, 6.211, -9.756], [0.008, 3.566, -9.732], [-3.06, 3.538, -9.727], [-6.151, 3.555, -7.919], [3.08, 3.556, -7.88], [1.54, 6.217, -7.88], [-1.54, 0.891, -7.873], [-1.545, 6.219, -7.866], [0.007, 3.559, -7.852], [-3.071, 3.546, -7.849], [-0.001, 7.115, -7.274], [-4.622, 4.437, -7.268], [0.009, 1.773, -7.267], [1.544, 4.446, -7.247], [4.611, 4.442, -7.248], [-3.076, 1.773, -7.241], [-1.537, 4.444, -7.238], [0.005, 1.774, -5.359], [1.54, 4.444, -5.352], [-4.62, 4.44, -5.36], [4.613, 4.442, -5.353], [-3.076, 1.776, -5.349], [-1.537, 4.443, -5.346], [0.0, 7.11, -5.363], [-6.152, 3.552, -4.723], [3.076, 3.551, -4.724], [-3.08, 3.555, -4.724], [-1.536, 6.22, -4.724], [-1.535, 0.89, -4.723], [0.002, 3.55, -4.724], [1.535, 6.22, -4.723], [-6.152, 3.552, -2.832], [3.076, 3.552, -2.832], [-3.076, 3.552, -2.832], [-1.538, 6.215, -2.832], [-1.538, 0.888, -2.832], [0.0, 3.552, -2.832], [1.538, 6.215, -2.832], [-4.614, 2.664, -2.209], [-3.076, 5.327, -2.209], [-1.538, 2.664, -2.209], [0.0, 5.327, -2.209], [0.0, 0.0, -2.209], [1.538, 2.664, -2.209], [3.076, 5.327, -2.209], [-4.614, 2.664, -0.315], [-3.076, 5.327, -0.315], [-1.538, 2.664, -0.315], [0.0, 5.327, -0.315], [0.0, 0.0, -0.315], [1.538, 2.664, -0.315], [3.076, 5.327, -0.315], [-6.152, 3.552, 0.315], [3.076, 3.552, 0.315], [-3.076, 3.552, 0.315], [-1.538, 6.215, 0.315], [-1.538, 0.888, 0.315], [0.0, 3.552, 0.315], [1.538, 6.215, 0.315], [-6.152, 3.552, 2.203], [3.076, 3.552, 2.203], [-3.076, 3.552, 2.203], [-1.538, 6.215, 2.203], [-1.538, 0.888, 2.203], [0.0, 3.552, 2.203], [1.538, 6.215, 2.203], [0.0, 1.776, 2.826], [1.538, 4.44, 2.826], [-4.614, 4.44, 2.826], [4.614, 4.44, 2.826], [-3.076, 1.776, 2.826], [-1.538, 4.44, 2.826], [0.0, 7.103, 2.826], [-0.002, 1.774, 4.721], [1.54, 4.438, 4.72], [-4.614, 4.441, 4.722], [4.612, 4.441, 4.72], [-3.076, 1.775, 4.721], [-1.537, 4.44, 4.716], [0.002, 7.102, 4.723], [-6.153, 3.551, 5.354], [3.078, 3.554, 5.361], [-3.073, 3.554, 5.349], [-1.541, 6.214, 5.351], [-1.542, 0.886, 5.361], [-0.0, 3.552, 5.348], [1.541, 6.21, 5.36], [-0.0, 3.555, 7.228], [-3.075, 3.55, 7.231], [-1.544, 6.214, 7.234], [-6.154, 3.547, 7.242], [1.547, 6.208, 7.249], [3.078, 3.556, 7.251], [-1.545, 0.878, 7.25], [-4.603, 2.658, 7.849], [1.535, 2.672, 7.85], [-1.535, 2.665, 7.854], [-0.009, 5.331, 7.861], [-1.548, 7.978, 7.865], [-3.074, 5.321, 7.882], [3.079, 5.32, 7.924], [-1.528, 2.661, 9.733], [-4.636, 2.66, 9.732], [1.542, 2.641, 9.736], [-0.002, 5.336, 9.747], [0.011, 0.01, 9.763], [-3.09, 5.319, 9.781], [3.086, 5.321, 9.857], [-6.147, 3.546, 10.314], [1.515, 6.199, 10.376], [-0.003, 3.584, 10.381], [-3.057, 3.535, 10.396], [-1.515, 0.92, 10.41], [3.088, 3.52, 10.432], [-1.567, 6.19, 10.443], [-1.552, 4.317, 12.199], [-3.639, 3.102, 12.22], [1.198, 6.45, 12.24], [0.499, 3.167, 12.242], [-1.091, 1.336, 12.234], [2.902, 2.966, 12.269], [-1.294, 6.833, 12.288], [-6.136, 3.54, 12.468], [0.83, 4.882, 14.268], [-3.297, 1.265, 14.27], [3.397, 4.109, 14.274], [-1.795, 5.66, 14.29], [-1.334, 3.006, 14.314], [-0.757, 0.351, 14.368], [-3.848, 4.03, 14.376], [-5.904, 2.15, 14.441], [1.293, 2.214, 14.454], [-0.486, 5.301, 16.373], [-5.11, 4.414, 16.452], [-2.059, 0.88, 16.416], [-3.058, 6.164, 16.394], [-0.018, 2.63, 16.42], [-4.588, 1.734, 16.427], [-2.546, 3.485, 16.414], [-7.179, 2.607, 16.447], [2.064, 4.37, 16.38], [-4.111, 5.307, 18.488], [-1.044, 1.734, 18.49], [0.492, 6.18, 18.477], [1.063, 3.502, 18.478], [-3.551, 2.614, 18.494], [-2.023, 7.04, 18.489], [-1.526, 4.4, 18.48], [-6.144, 3.509, 18.498], [3.082, 5.278, 18.482], [-1.291, 3.049, 20.555], [-5.908, 2.157, 20.563], [3.324, 3.933, 20.562], [0.778, 4.84, 20.549], [-3.834, 3.955, 20.556], [-0.758, 0.396, 20.56], [-1.767, 5.747, 20.559], [1.314, 2.197, 20.565], [-3.301, 1.3, 20.556], [-0.513, 5.292, 22.612], [-5.114, 4.416, 22.645], [-2.034, 0.88, 22.632], [-3.065, 6.171, 22.643], [0.001, 2.605, 22.633], [-4.596, 1.741, 22.63], [-2.555, 3.475, 22.627], [-7.169, 2.589, 22.65], [2.066, 4.383, 22.618]]}, "structure_relaxed_in_r2scan": {"lattice_angstrom": [[6.152, 5.327, 0.0], [-7.689, 2.664, 0.0], [-2.338, -0.585, 39.566]], "species": ["Si", "Si", "V", "Si", "V", "Si", "Si", "Si", "V", "V", "V", "Si", "Si", "Si", "Si", "Si", "Si", "V", "Si", "Si", "Si", "Si", "Si", "Si", "Si", "C", "C", "C", "C", "C", "C", "C", "Si", "Si", "Si", "Si", "Si", "Si", "Si", "C", "C", "C", "C", "C", "C", "C", "Si", "Si", "Si", "Si", "Si", "Si", "Si", "C", "C", "C", "C", "C", "C", "C", "Si", "Si", "Si", "Si", "Si", "Si", "Si", "C", "C", "C", "C", "C", "C", "C", "Si", "Si", "Si", "Si", "Si", "Si", "Si", "C", "C", "C", "C", "C", "C", "C", "Si", "Si", "Si", "Si", "Si", "Si", "Si", "C", "C", "C", "C", "C", "C", "C", "Si", "Si", "Si", "Si", "Si", "Si", "Si", "C", "C", "C", "C", "C", "C", "C", "Si", "Si", "Si", "Si", "Si", "Si", "Si", "C", "C", "C", "C", "C", "C", "C", "Si", "Si", "Si", "Si", "Si", "Si", "Si", "C", "C", "C", "C", "C", "C", "C", "V", "Si", "Si", "Si", "Si", "Si", "Si", "V", "V", "Si", "Si", "Si", "Si", "V", "V", "Si", "Si", "Si", "Si", "Si", "V", "V", "V", "Si", "Si", "Si", "Si", "Si", "Si", "Si", "Si", "Si", "V", "V", "V", "Si", "Si", "Si", "V", "V", "V", "Si", "Si", "Si", "Si", "Si", "Si", "V", "V", "V", "Si", "Si", "Si"], "cartesian_positions_angstrom": [[-3.35, 1.432, -14.877], [3.391, 4.039, -14.856], [0.782, 4.969, -14.86], [-1.234, 3.21, -14.778], [-0.774, 0.582, -14.796], [-1.812, 5.907, -14.804], [-5.856, 2.341, -14.764], [1.262, 2.315, -14.736], [-3.817, 4.069, -14.752], [3.047, 5.389, -12.928], [-1.427, 4.624, -12.79], [-3.756, 2.54, -12.71], [-2.087, 7.291, -12.714], [1.12, 3.722, -12.666], [0.513, 6.209, -12.751], [-4.006, 5.454, -12.675], [-0.992, 1.989, -12.667], [-6.146, 3.664, -12.53], [3.078, 5.306, -10.488], [6.102, 5.29, -10.413], [1.55, 2.686, -10.408], [-4.561, 2.642, -10.397], [-0.01, 5.293, -10.416], [-3.09, 5.274, -10.389], [-1.492, 2.627, -10.357], [-6.15, 3.528, -9.874], [3.082, 3.533, -9.747], [1.528, 6.2, -9.775], [-1.541, 0.863, -9.726], [-1.548, 6.184, -9.768], [0.016, 3.528, -9.727], [-3.045, 3.516, -9.738], [-6.153, 3.536, -7.905], [3.076, 3.539, -7.876], [1.536, 6.204, -7.887], [-1.538, 0.867, -7.86], [-1.542, 6.196, -7.871], [0.01, 3.535, -7.851], [-3.064, 3.528, -7.854], [-0.003, 7.096, -7.264], [-4.617, 4.419, -7.263], [0.01, 1.755, -7.248], [1.542, 4.432, -7.243], [4.614, 4.419, -7.24], [-3.076, 1.756, -7.24], [-1.532, 4.425, -7.236], [0.006, 1.764, -5.352], [1.54, 4.435, -5.352], [-4.616, 4.428, -5.358], [4.615, 4.427, -5.351], [-3.075, 1.765, -5.35], [-1.535, 4.432, -5.347], [0.0, 7.098, -5.359], [-6.149, 3.543, -4.72], [3.076, 3.541, -4.722], [-3.076, 3.545, -4.722], [-1.535, 6.209, -4.72], [-1.536, 0.879, -4.721], [0.002, 3.543, -4.72], [1.537, 6.21, -4.72], [-6.152, 3.552, -2.832], [3.076, 3.552, -2.832], [-3.076, 3.552, -2.832], [-1.538, 6.215, -2.832], [-1.538, 0.888, -2.832], [0.0, 3.552, -2.832], [1.538, 6.215, -2.832], [-4.614, 2.664, -2.209], [-3.076, 5.327, -2.209], [-1.538, 2.664, -2.209], [0.0, 5.327, -2.209], [0.0, 0.0, -2.209], [1.538, 2.664, -2.209], [3.076, 5.327, -2.209], [-4.614, 2.664, -0.315], [-3.076, 5.327, -0.315], [-1.538, 2.664, -0.315], [0.0, 5.327, -0.315], [0.0, 0.0, -0.315], [1.538, 2.664, -0.315], [3.076, 5.327, -0.315], [-6.152, 3.552, 0.315], [3.076, 3.552, 0.315], [-3.076, 3.552, 0.315], [-1.538, 6.215, 0.315], [-1.538, 0.888, 0.315], [0.0, 3.552, 0.315], [1.538, 6.215, 0.315], [-6.152, 3.552, 2.203], [3.076, 3.552, 2.203], [-3.076, 3.552, 2.203], [-1.538, 6.215, 2.203], [-1.538, 0.888, 2.203], [0.0, 3.552, 2.203], [1.538, 6.215, 2.203], [0.0, 1.776, 2.826], [1.538, 4.44, 2.826], [-4.614, 4.44, 2.826], [4.614, 4.44, 2.826], [-3.076, 1.776, 2.826], [-1.538, 4.44, 2.826], [0.0, 7.103, 2.826], [0.002, 1.774, 4.723], [1.543, 4.439, 4.72], [-4.611, 4.442, 4.724], [4.617, 4.44, 4.72], [-3.073, 1.774, 4.721], [-1.535, 4.439, 4.716], [0.005, 7.102, 4.724], [-6.148, 3.551, 5.355], [3.082, 3.556, 5.358], [-3.071, 3.552, 5.345], [-1.536, 6.213, 5.347], [-1.538, 0.887, 5.357], [0.003, 3.552, 5.346], [1.546, 6.21, 5.357], [0.009, 3.558, 7.229], [-3.068, 3.55, 7.229], [-1.539, 6.213, 7.231], [-6.146, 3.549, 7.246], [1.555, 6.21, 7.25], [3.084, 3.56, 7.252], [-1.538, 0.878, 7.25], [-4.593, 2.658, 7.846], [1.543, 2.677, 7.852], [-1.525, 2.666, 7.85], [-0.0, 5.334, 7.853], [-1.542, 7.977, 7.857], [-3.07, 5.32, 7.865], [3.087, 5.324, 7.924], [-1.514, 2.656, 9.73], [-4.628, 2.665, 9.735], [1.556, 2.639, 9.743], [0.015, 5.339, 9.738], [0.024, 0.016, 9.757], [-3.078, 5.321, 9.758], [3.095, 5.323, 9.867], [-6.139, 3.547, 10.299], [1.524, 6.205, 10.387], [0.011, 3.589, 10.384], [-3.041, 3.539, 10.392], [-1.502, 0.922, 10.42], [3.11, 3.518, 10.429], [-1.556, 6.192, 10.418], [-1.523, 4.346, 12.14], [-3.622, 3.101, 12.226], [1.173, 6.478, 12.249], [0.546, 3.187, 12.27], [-1.029, 1.342, 12.23], [2.99, 2.911, 12.251], [-1.312, 6.823, 12.278], [-6.145, 3.548, 12.469], [0.787, 4.866, 14.272], [-3.334, 1.27, 14.265], [3.337, 4.124, 14.254], [-1.801, 5.686, 14.299], [-1.392, 2.995, 14.286], [-0.758, 0.348, 14.387], [-3.868, 4.053, 14.392], [-5.94, 2.164, 14.451], [1.286, 2.222, 14.469], [-0.52, 5.308, 16.384], [-5.143, 4.443, 16.469], [-2.101, 0.896, 16.429], [-3.103, 6.164, 16.388], [-0.056, 2.623, 16.443], [-4.609, 1.736, 16.451], [-2.567, 3.467, 16.422], [-7.202, 2.586, 16.462], [2.043, 4.357, 16.384], [-4.147, 5.309, 18.517], [-1.089, 1.733, 18.516], [0.452, 6.177, 18.5], [1.048, 3.511, 18.499], [-3.57, 2.627, 18.52], [-2.047, 7.042, 18.507], [-1.548, 4.402, 18.487], [-6.178, 3.513, 18.512], [3.046, 5.282, 18.506], [-1.331, 3.052, 20.586], [-5.95, 2.155, 20.596], [3.28, 3.931, 20.6], [0.751, 4.844, 20.594], [-3.866, 3.954, 20.602], [-0.782, 0.405, 20.598], [-1.786, 5.756, 20.588], [1.298, 2.207, 20.598], [-3.314, 1.313, 20.593], [-0.548, 5.318, 22.654], [-5.15, 4.424, 22.697], [-2.062, 0.902, 22.692], [-3.092, 6.18, 22.68], [-0.027, 2.609, 22.674], [-4.628, 1.749, 22.677], [-2.582, 3.461, 22.67], [-7.197, 2.588, 22.7], [2.047, 4.372, 22.676]]}}, {"contact_face": "(0001)", "contact_strains_percent": [3.7, 3.7], "area_angstrom2": 57.4, "formula": "C63Si111V23", "electron_barrier_eV": 1.29, "hole_barrier_eV": 1.84, "interface_energy_J_per_m2": 2.47, "rough_electron_barrier_at_the_opposite_face_eV": 1.36, "k_mesh": [4, 4, 1], "largest_force_eV_per_angstrom": 0.119, "relaxation_settled": true, "thickest_mixed_layer_angstrom": 0.0, "contact_atoms": 71, "contact_atoms_over_3.6_angstrom_from_the_semiconductors": 54, "structure_from_the_learned_potential": {"lattice_angstrom": [[-7.689, -2.664, 0.0], [-1.538, -7.991, 0.0], [2.405, -2.226, 39.515]], "species": ["Si", "Si", "V", "V", "Si", "Si", "Si", "V", "Si", "V", "V", "Si", "Si", "Si", "Si", "Si", "Si", "V", "Si", "Si", "Si", "Si", "Si", "Si", "Si", "C", "C", "C", "C", "C", "C", "C", "Si", "Si", "Si", "Si", "Si", "Si", "Si", "C", "C", "C", "C", "C", "C", "C", "Si", "Si", "Si", "Si", "Si", "Si", "Si", "C", "C", "C", "C", "C", "C", "C", "Si", "Si", "Si", "Si", "Si", "Si", "Si", "C", "C", "C", "C", "C", "C", "C", "Si", "Si", "Si", "Si", "Si", "Si", "Si", "C", "C", "C", "C", "C", "C", "C", "Si", "Si", "Si", "Si", "Si", "Si", "Si", "C", "C", "C", "C", "C", "C", "C", "Si", "Si", "Si", "Si", "Si", "Si", "Si", "C", "C", "C", "C", "C", "C", "C", "Si", "Si", "Si", "Si", "Si", "Si", "Si", "C", "C", "C", "C", "C", "C", "C", "Si", "Si", "Si", "Si", "Si", "Si", "Si", "C", "C", "C", "C", "C", "C", "C", "Si", "Si", "Si", "Si", "V", "Si", "Si", "V", "V", "Si", "Si", "Si", "V", "V", "Si", "Si", "Si", "V", "V", "V", "Si", "Si", "Si", "Si", "Si", "Si", "Si", "Si", "Si", "V", "V", "V", "Si", "Si", "Si", "Si", "Si", "Si", "Si", "Si", "Si", "V", "V", "V", "V", "V", "V", "Si", "Si", "Si", "Si", "Si", "Si"], "cartesian_positions_angstrom": [[-5.937, -9.263, -14.863], [-4.889, -4.051, -14.856], [-2.343, -3.107, -14.812], [-8.489, -10.184, -14.81], [-7.966, -7.533, -14.768], [-7.488, -4.837, -14.774], [-3.325, -8.43, -14.748], [-5.407, -6.658, -14.761], [-2.875, -5.783, -14.734], [-4.629, -2.657, -12.947], [-7.754, -6.195, -12.759], [-5.546, -8.111, -12.724], [-7.16, -3.436, -12.708], [-2.702, -4.417, -12.697], [-2.058, -1.86, -12.704], [-8.14, -8.819, -12.697], [-5.26, -5.253, -12.703], [-3.078, -7.097, -12.584], [-4.615, -2.658, -10.469], [-7.637, -2.679, -10.408], [-3.076, -5.272, -10.406], [-4.657, -8.006, -10.404], [-1.517, -2.662, -10.393], [-6.152, -5.366, -10.384], [-7.717, -7.966, -10.372], [-3.074, -7.096, -9.906], [-4.622, -4.435, -9.762], [-3.074, -1.776, -9.763], [-7.672, -4.444, -9.757], [-7.682, -9.754, -9.752], [-6.165, -7.116, -9.728], [-1.545, -4.426, -9.727], [-3.075, -7.099, -7.915], [-3.077, -1.774, -7.878], [-4.616, -4.433, -7.877], [-7.685, -9.762, -7.87], [-7.681, -4.436, -7.866], [-1.544, -4.431, -7.848], [-6.155, -7.108, -7.848], [-1.536, -0.876, -7.272], [-4.606, -6.216, -7.268], [-1.546, -6.217, -7.264], [-6.149, -3.547, -7.247], [-3.082, -3.544, -7.244], [-6.151, -8.881, -7.24], [-7.69, -6.21, -7.238], [-3.077, -3.548, -5.351], [-1.538, -0.881, -5.361], [-1.541, -6.217, -5.357], [-7.689, -6.212, -5.347], [-6.15, -3.55, -5.353], [-6.15, -8.88, -5.349], [-4.608, -6.215, -5.358], [-1.539, -4.44, -4.723], [-7.691, -4.436, -4.723], [-7.691, -9.766, -4.723], [-6.148, -7.101, -4.723], [-4.613, -4.44, -4.723], [-3.073, -1.773, -4.722], [-3.076, -7.103, -4.722], [-1.538, -4.44, -2.832], [-7.69, -4.44, -2.832], [-7.69, -9.767, -2.832], [-6.152, -7.103, -2.832], [-4.614, -4.44, -2.832], [-3.076, -1.776, -2.832], [-3.076, -7.103, -2.832], [-7.69, -7.991, -2.209], [-6.152, -5.327, -2.209], [-4.614, -2.664, -2.209], [-4.614, -7.991, -2.209], [-3.076, -5.327, -2.209], [-1.538, -2.664, -2.209], [0.0, 0.0, -2.209], [-7.69, -7.991, -0.315], [-6.152, -5.327, -0.315], [-4.614, -2.664, -0.315], [-4.614, -7.991, -0.315], [-3.076, -5.327, -0.315], [-1.538, -2.664, -0.315], [0.0, 0.0, -0.315], [-1.538, -4.44, 0.315], [-7.69, -4.44, 0.315], [-7.69, -9.767, 0.315], [-6.152, -7.103, 0.315], [-4.614, -4.44, 0.315], [-3.076, -1.776, 0.315], [-3.076, -7.103, 0.315], [-1.538, -4.44, 2.203], [-7.69, -4.44, 2.203], [-7.69, -9.767, 2.203], [-6.152, -7.103, 2.203], [-4.614, -4.44, 2.203], [-3.076, -1.776, 2.203], [-3.076, -7.103, 2.203], [-3.076, -3.552, 2.826], [-1.538, -0.888, 2.826], [-1.538, -6.215, 2.826], [-7.69, -6.215, 2.826], [-6.152, -3.552, 2.826], [-6.152, -8.879, 2.826], [-4.614, -6.215, 2.826], [-3.076, -3.551, 4.719], [-1.538, -0.888, 4.72], [-1.54, -6.215, 4.719], [-7.688, -6.214, 4.72], [-6.152, -3.554, 4.72], [-6.154, -8.882, 4.72], [-4.611, -6.217, 4.721], [-1.536, -4.438, 5.351], [-7.691, -4.438, 5.358], [-7.697, -9.769, 5.356], [-6.151, -7.108, 5.352], [-4.613, -4.441, 5.352], [-3.076, -1.775, 5.353], [-3.072, -7.106, 5.359], [-1.542, -4.437, 7.234], [-6.146, -7.107, 7.236], [-3.078, -1.772, 7.238], [-7.701, -9.779, 7.242], [-4.615, -4.443, 7.239], [-7.692, -4.442, 7.247], [-3.066, -7.108, 7.248], [-4.622, -2.656, 7.848], [-6.158, -5.338, 7.85], [-3.066, -5.331, 7.855], [-7.694, -7.998, 7.864], [-1.542, -2.665, 7.873], [-4.605, -7.986, 7.872], [-7.69, -2.675, 7.92], [-7.692, -8.001, 9.735], [-4.616, -2.679, 9.735], [-6.131, -5.329, 9.739], [-3.09, -5.318, 9.748], [-1.535, -2.653, 9.766], [-4.601, -7.995, 9.769], [-7.697, -2.683, 9.849], [-4.616, -4.436, 10.32], [-3.091, -1.76, 10.353], [-6.148, -7.138, 10.393], [-1.533, -4.438, 10.416], [-7.68, -4.487, 10.432], [-3.064, -7.088, 10.432], [-7.704, -9.76, 10.468], [-2.121, -4.026, 12.214], [-3.36, -1.992, 12.233], [-5.656, -6.711, 12.236], [-7.344, -4.97, 12.271], [-7.686, -7.856, 12.263], [-3.291, -6.594, 12.284], [-5.849, -2.39, 12.287], [-4.59, -4.434, 12.472], [-5.241, -8.417, 14.251], [-1.673, -2.137, 14.261], [-7.976, -9.272, 14.312], [-2.69, -7.617, 14.323], [-2.285, -4.971, 14.378], [-6.836, -3.938, 14.393], [-7.366, -6.635, 14.36], [-4.26, -3.074, 14.441], [-4.854, -5.774, 14.467], [-3.767, -6.674, 16.432], [-5.322, -2.184, 16.419], [-0.705, -3.103, 16.42], [-3.241, -3.988, 16.448], [-6.317, -7.545, 16.391], [-0.18, -0.402, 16.454], [-5.853, -4.864, 16.462], [-1.222, -5.79, 16.448], [-2.748, -1.357, 16.387], [-6.605, -2.641, 18.507], [-1.998, -3.518, 18.502], [-5.086, -7.08, 18.491], [-4.545, -4.431, 18.505], [-7.619, -7.982, 18.5], [-1.471, -0.887, 18.5], [-2.482, -6.232, 18.509], [-4.002, -1.785, 18.486], [-7.1, -5.346, 18.508], [-4.828, -5.772, 20.569], [-7.899, -9.329, 20.575], [-1.753, -2.218, 20.58], [-4.269, -3.08, 20.574], [-7.336, -6.651, 20.577], [-2.723, -7.542, 20.578], [-6.851, -3.989, 20.578], [-2.237, -4.877, 20.562], [-5.314, -8.431, 20.569], [-3.787, -6.66, 22.638], [-5.318, -2.216, 22.669], [-0.689, -3.098, 22.643], [-3.267, -3.976, 22.622], [-6.324, -7.518, 22.649], [-0.178, -0.413, 22.665], [-5.844, -4.91, 22.651], [-1.215, -5.782, 22.626], [-2.758, -1.348, 22.66]]}, "structure_relaxed_in_r2scan": {"lattice_angstrom": [[-7.689, -2.664, 0.0], [-1.538, -7.991, 0.0], [2.393, -2.249, 39.551]], "species": ["Si", "Si", "V", "V", "Si", "Si", "Si", "V", "Si", "V", "V", "Si", "Si", "Si", "Si", "Si", "Si", "V", "Si", "Si", "Si", "Si", "Si", "Si", "Si", "C", "C", "C", "C", "C", "C", "C", "Si", "Si", "Si", "Si", "Si", "Si", "Si", "C", "C", "C", "C", "C", "C", "C", "Si", "Si", "Si", "Si", "Si", "Si", "Si", "C", "C", "C", "C", "C", "C", "C", "Si", "Si", "Si", "Si", "Si", "Si", "Si", "C", "C", "C", "C", "C", "C", "C", "Si", "Si", "Si", "Si", "Si", "Si", "Si", "C", "C", "C", "C", "C", "C", "C", "Si", "Si", "Si", "Si", "Si", "Si", "Si", "C", "C", "C", "C", "C", "C", "C", "Si", "Si", "Si", "Si", "Si", "Si", "Si", "C", "C", "C", "C", "C", "C", "C", "Si", "Si", "Si", "Si", "Si", "Si", "Si", "C", "C", "C", "C", "C", "C", "C", "Si", "Si", "Si", "Si", "Si", "Si", "Si", "C", "C", "C", "C", "C", "C", "C", "Si", "Si", "Si", "Si", "V", "Si", "Si", "V", "V", "Si", "Si", "Si", "V", "V", "Si", "Si", "Si", "V", "V", "V", "Si", "Si", "Si", "Si", "Si", "Si", "Si", "Si", "Si", "V", "V", "V", "Si", "Si", "Si", "Si", "Si", "Si", "Si", "Si", "Si", "V", "V", "V", "V", "V", "V", "Si", "Si", "Si", "Si", "Si", "Si"], "cartesian_positions_angstrom": [[-5.952, -9.248, -14.87], [-4.872, -4.036, -14.849], [-2.337, -3.088, -14.834], [-8.458, -10.155, -14.806], [-7.92, -7.523, -14.773], [-7.495, -4.794, -14.766], [-3.302, -8.406, -14.745], [-5.407, -6.643, -14.775], [-2.882, -5.738, -14.72], [-4.597, -2.642, -12.94], [-7.798, -6.181, -12.761], [-5.5, -8.151, -12.722], [-7.112, -3.388, -12.706], [-2.68, -4.363, -12.66], [-2.08, -1.875, -12.718], [-8.238, -8.724, -12.679], [-5.228, -5.289, -12.697], [-3.084, -7.038, -12.521], [-4.613, -2.663, -10.496], [-7.638, -2.686, -10.419], [-3.082, -5.289, -10.399], [-4.661, -8.006, -10.397], [-1.533, -2.676, -10.401], [-6.139, -5.369, -10.398], [-7.732, -7.984, -10.36], [-3.075, -7.112, -9.876], [-4.623, -4.443, -9.759], [-3.071, -1.777, -9.762], [-7.678, -4.455, -9.77], [-7.686, -9.764, -9.744], [-6.171, -7.121, -9.734], [-1.556, -4.44, -9.716], [-3.074, -7.108, -7.904], [-3.078, -1.776, -7.881], [-4.614, -4.441, -7.882], [-7.689, -9.771, -7.871], [-7.683, -4.445, -7.873], [-1.546, -4.441, -7.844], [-6.159, -7.115, -7.852], [-1.535, -0.886, -7.264], [-4.608, -6.224, -7.263], [-1.546, -6.224, -7.251], [-6.15, -3.557, -7.248], [-3.081, -3.549, -7.242], [-6.154, -8.886, -7.239], [-7.692, -6.217, -7.235], [-3.079, -3.551, -5.352], [-1.536, -0.886, -5.359], [-1.543, -6.221, -5.353], [-7.69, -6.216, -5.346], [-6.151, -3.555, -5.354], [-6.152, -8.883, -5.35], [-4.609, -6.221, -5.358], [-1.54, -4.443, -4.722], [-7.691, -4.44, -4.721], [-7.691, -9.77, -4.721], [-6.15, -7.105, -4.722], [-4.614, -4.444, -4.723], [-3.074, -1.775, -4.721], [-3.076, -7.107, -4.72], [-1.538, -4.44, -2.832], [-7.69, -4.44, -2.832], [-7.69, -9.767, -2.832], [-6.152, -7.103, -2.832], [-4.614, -4.44, -2.832], [-3.076, -1.776, -2.832], [-3.076, -7.103, -2.832], [-7.69, -7.991, -2.209], [-6.152, -5.327, -2.209], [-4.614, -2.664, -2.209], [-4.614, -7.991, -2.209], [-3.076, -5.327, -2.209], [-1.538, -2.664, -2.209], [0.0, 0.0, -2.209], [-7.69, -7.991, -0.315], [-6.152, -5.327, -0.315], [-4.614, -2.664, -0.315], [-4.614, -7.991, -0.315], [-3.076, -5.327, -0.315], [-1.538, -2.664, -0.315], [0.0, 0.0, -0.315], [-1.538, -4.44, 0.315], [-7.69, -4.44, 0.315], [-7.69, -9.767, 0.315], [-6.152, -7.103, 0.315], [-4.614, -4.44, 0.315], [-3.076, -1.776, 0.315], [-3.076, -7.103, 0.315], [-1.538, -4.44, 2.203], [-7.69, -4.44, 2.203], [-7.69, -9.767, 2.203], [-6.152, -7.103, 2.203], [-4.614, -4.44, 2.203], [-3.076, -1.776, 2.203], [-3.076, -7.103, 2.203], [-3.076, -3.552, 2.826], [-1.538, -0.888, 2.826], [-1.538, -6.215, 2.826], [-7.69, -6.215, 2.826], [-6.152, -3.552, 2.826], [-6.152, -8.879, 2.826], [-4.614, -6.215, 2.826], [-3.076, -3.55, 4.719], [-1.537, -0.887, 4.718], [-1.538, -6.215, 4.718], [-7.688, -6.214, 4.72], [-6.153, -3.552, 4.72], [-6.153, -8.881, 4.72], [-4.61, -6.217, 4.722], [-1.535, -4.437, 5.349], [-7.692, -4.436, 5.354], [-7.697, -9.768, 5.353], [-6.15, -7.107, 5.35], [-4.613, -4.44, 5.349], [-3.074, -1.773, 5.35], [-3.069, -7.106, 5.357], [-1.542, -4.436, 7.233], [-6.144, -7.103, 7.234], [-3.077, -1.767, 7.238], [-7.699, -9.778, 7.24], [-4.614, -4.439, 7.239], [-7.691, -4.44, 7.245], [-3.062, -7.104, 7.248], [-4.621, -2.65, 7.843], [-6.159, -5.335, 7.843], [-3.064, -5.328, 7.854], [-7.692, -7.996, 7.856], [-1.542, -2.662, 7.866], [-4.601, -7.98, 7.867], [-7.688, -2.675, 7.916], [-7.696, -7.992, 9.723], [-4.619, -2.677, 9.732], [-6.133, -5.32, 9.733], [-3.095, -5.309, 9.752], [-1.538, -2.648, 9.76], [-4.606, -7.993, 9.766], [-7.703, -2.679, 9.851], [-4.623, -4.427, 10.305], [-3.097, -1.756, 10.35], [-6.149, -7.126, 10.374], [-1.531, -4.428, 10.416], [-7.685, -4.49, 10.436], [-3.065, -7.081, 10.434], [-7.707, -9.752, 10.458], [-2.079, -3.971, 12.249], [-3.379, -1.993, 12.218], [-5.65, -6.698, 12.224], [-7.37, -5.004, 12.274], [-7.687, -7.851, 12.215], [-3.274, -6.564, 12.277], [-5.856, -2.37, 12.29], [-4.594, -4.432, 12.474], [-5.25, -8.423, 14.206], [-1.68, -2.14, 14.207], [-8.016, -9.297, 14.31], [-2.722, -7.627, 14.31], [-2.302, -5.0, 14.363], [-6.8, -3.912, 14.353], [-7.338, -6.623, 14.333], [-4.239, -3.083, 14.445], [-4.858, -5.78, 14.472], [-3.757, -6.675, 16.432], [-5.335, -2.186, 16.421], [-0.723, -3.12, 16.411], [-3.241, -3.988, 16.45], [-6.311, -7.545, 16.381], [-0.187, -0.395, 16.447], [-5.871, -4.869, 16.45], [-1.233, -5.812, 16.449], [-2.742, -1.373, 16.373], [-6.626, -2.636, 18.513], [-2.011, -3.509, 18.513], [-5.104, -7.071, 18.495], [-4.553, -4.433, 18.511], [-7.621, -7.983, 18.493], [-1.475, -0.889, 18.518], [-2.476, -6.243, 18.522], [-3.989, -1.79, 18.484], [-7.09, -5.365, 18.509], [-4.843, -5.779, 20.59], [-7.916, -9.33, 20.591], [-1.762, -2.233, 20.604], [-4.264, -3.072, 20.589], [-7.33, -6.652, 20.593], [-2.716, -7.535, 20.6], [-6.861, -3.994, 20.587], [-2.247, -4.88, 20.58], [-5.309, -8.427, 20.581], [-3.796, -6.668, 22.676], [-5.328, -2.211, 22.7], [-0.678, -3.088, 22.676], [-3.276, -3.962, 22.648], [-6.318, -7.511, 22.673], [-0.162, -0.412, 22.697], [-5.854, -4.911, 22.681], [-1.236, -5.797, 22.654], [-2.762, -1.351, 22.682]]}}], "notes_on_the_results": {"notes": ["the search could add or remove atoms at the chemical potentials given, as if from a reservoir, and the interface energy includes what that gained; had the two crystals been their only source, with pure elements left over, the same cells would give 2.57 J/m², or less if those elements reacted in turn"]}, "run_times": ["structure search with the learned potential PET-MAD, 3 runs (197 to 256 atoms): 836 to 1,090 s each on 16 vCPUs (AMD EPYC, Intel Xeon).", "r²SCAN relaxation in our DFT code, 3 runs (197 to 256 atoms): 161 to 199 s each on 16 vCPUs (AMD EPYC).", "r²SCAN single point in our DFT code (256 atoms): 1,366 s on 16 vCPUs (AMD EPYC).", "r²SCAN single point in our DFT code, 2 runs (197 atoms): 145 to 266 s each on 16 vCPUs (AMD EPYC)."]}